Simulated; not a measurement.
{"formula": "TmCd", "space_group": "Pm-3m", "property": "relaxed structure and ground state", "method": {"name": "PBE", "program": "our DFT code", "in_general": "The crystal is relaxed with density functional theory in our DFT code, a plane-wave PAW code, using PBE, a GGA functional, with spin. DFT starts from a learned potential's guess (PET-MAD or PET-OMat) where that lies near the starting structure, and from the starting structure too where the guess goes far. A few collinear magnetic orders are tried wherever a moment survives, and the relaxation keeps the starting symmetry unless such an order lowers it. All this is at 0 K, for perfectly ordered crystals, without zero-point energy, spin–orbit coupling, a Hubbard U or long-range dispersion forces.", "caveats": ["Holding 4f in the core can leave false steps in formation energy against La and Lu, which keep it in the valence. We haven't measured them in PBE. A frozen 4f shell overstates the lanthanides' contraction. In our r²SCAN tests against measured cells, insulators' volumes were typically 2% too large with Pr or Nd and 1 to 2% too small with Dy to Tm, against 0.5% too large with Y, La or Lu.", "Our PAW files hold the 4f electrons of Tm in the core, as those of a trivalent ion, so its 4f moments and levels are left out unless a method treats that shell by name."]}, "notes": ["Tm is calculated as trivalent, with its 4f electrons held in the core, so their moment and levels are left out. Its PAW file is pslibrary's, regenerated by Quantum ESPRESSO 7.5's atomic code with an added f projector that was set by agreement with VASP.", "Holding 4f in the core can leave false steps in formation energy against La and Lu, which keep it in the valence. We haven't measured them in PBE. A frozen 4f shell overstates the lanthanides' contraction. In our r²SCAN tests against measured cells, insulators' volumes were typically 2% too large with Pr or Nd and 1 to 2% too small with Dy to Tm, against 0.5% too large with Y, La or Lu."], "structure": {"cell": {"a": 3.697}, "sites": [["Tm", "1a", 0, 0, 0], ["Cd", "1b", 0.5, 0.5, 0.5]], "relaxed_in": "PBE", "starting_structure": "a measured one from the Crystallography Open Database", "before_relaxation": {"space_group": "Pm-3m", "cell": {"a": 3.645}, "sites": [["Tm", "1a", 0, 0, 0], ["Cd", "1b", 0.5, 0.5, 0.5]]}}, "values": {"volume_Å3_per_atom": 25.26, "density_g_per_cm3": 9.25, "formation_energy_eV_per_atom": -0.318, "band_gap_eV": 0.0, "magnetic_order_without_4f_moments": "none"}, "measured": ["Measured at an unlisted temperature: a = 3.645 Å (Dopovidi Akademii Nauk Ukrains'koi RSR, page 1025, 1966; COD 1524774). The relaxed volume is 4.3% larger."], "notes_on_the_results": {"notes": ["Relaxed TmCd: space group Pm-3m, 2 atoms in the primitive cell, 25.26 Å³ per atom, 9.25 g/cm³", "Neighbours: Tm has 8 Cd at 3.20 Å and 6 Tm at 3.70 Å. Cd has 8 Tm at 3.20 Å and 6 Cd at 3.70 Å.", "Formation energy: −0.318 eV per atom, from hcp Tm (space group P6_3/mmc) and hcp Cd (space group P6_3/mmc).", "Magnetism: no moments. No lower state came from starting with parallel or opposed spins. Tm's 4f moment is left out, since its 4f electrons are held in the core.", "Band gap (PBE): none, so it is a metal. The density of states at the Fermi level, averaged over about 0.1 eV, is 0.86 per eV per atom."]}, "run_times": {"this_calculation": ["The learned potential PET-OMat, first guess at the structure, which DFT may not use (2 atoms): 10 s on 4 vCPUs (Intel Xeon).", "Our DFT code, PBE single point, 11 runs: from 1 s (2 atoms, 1,024 k-points, light settings) to 9 s (4 atoms, 512 k-points, spin-polarised, light settings) on 4 vCPUs, summing to 46 s.", "Our DFT code, PBE relaxation, 2 runs (2 atoms, 4 steps): 6 s (2,048 k-points) and 11 s (4,394 k-points) on 4 vCPUs (Intel Xeon).", "Our DFT code, PBE single point with band energies (2 atoms, 864 k-points, bands at 146 k-points): 2 s on 4 vCPUs (Intel Xeon).", "Together these used 5.0 vCPU-minutes."]}}